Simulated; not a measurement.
{"formula": "AgHgPS4", "space_group": "Pc", "property": "surface energy and band edges", "of": {"face": "(0 0 1)", "terminations": ["half a plane of Hg, with S at 0.29 Å beneath it as cut", "half a plane of Hg, with S at 0.21 Å beneath it as cut"]}, "method": {"name": "r²SCAN on a slab, with HSE06 for the band edges that are marked so", "program": "dft", "known_error": "In our tests on ten faces, ionisation energies were on average 0.4 eV off in HSE06 and 0.8 in r²SCAN, and up to 1.1 and 1.7 too low (MgO), and seven faces' affinities 0.3 and 0.4 eV off on average, and up to 0.9 and 1.2; the surface energy is untested."}, "notes": ["The cut leaves half of one plane on each side, and a face that ends in a whole plane can have very different values.", "The cut breaks 4.9 Ag–S (2.60 to 2.63 Å) and 4.9 Hg–S (2.56 to 2.64 Å) bonds per nm², for the two new faces together.", "The slab's two sides differ, so its energy and stress are their means, and any pair of numbers is in the order of the terminations.", "The slab is bare and stoichiometric. A learned potential (PET-OMat) chose its cut and starting positions, from which r²SCAN relaxed it, with its middle held. A reconstruction may have been missed.", "The values leave out spin–orbit coupling.", "The remaining notes are on the crystal's structure and ground state.", "r²SCAN puts Cu's and Ag's filled d levels too high, so such a compound's gap is typically 0.6 to 1.1 eV too narrow, and can close."], "caution": "Some of these results are doubtful; see the notes after them.", "values": {"mean_surface_energy_J_per_m2": 0.31, "ionisation_energy_eV": [6.05, 6.1], "electron_affinity_eV": [4.2, 4.25], "ionisation_energy_hse06_eV": [6.46, 6.53], "electron_affinity_hse06_eV": [3.93, 4.0], "mean_tensile_surface_stress_averaged_over_directions_N_per_m": 0.1, "outer_atoms_move_out_from_slab_middle_A": [{"Hg": -0.9}, {"Hg": -0.82}]}, "structure": {"cell": {"a": 6.32, "b": 6.486, "c": 9.835, "beta": 129.13}, "sites": [["Ag", "2a", 0, 0.1379, 0], ["Hg", "2a", 0.2457, 0.3156, 0.745], ["P", "2a", 0.49, 0.1839, 0.4963], ["S", "2a", 0.1302, 0.3091, 0.2832], ["S", "2a", 0.4294, 0.1193, 0.0261], ["S", "2a", 0.6225, 0.3478, 0.7172], ["S", "2a", 0.7762, 0.2148, 0.4602]], "relaxed_in": "r²SCAN", "starting_structure": "a calculated one from the Open Quantum Materials Database", "slab": {"atoms": 84, "thickness_A": 22.9, "surface_cell": {"a": 9.06, "b": 9.06, "gamma": 88.5}}}, "ground_state": {"method": "r²SCAN", "program": "dft", "energy_above_hull_meV_per_atom": 0, "magnetic_order": "none"}, "notes_on_the_results": {"notes": ["Relaxing moves Hg atoms by up to 1.2 Å, so the values are of a face that has rearranged, and may no longer end as it was cut."]}, "run_times": {"this_property": ["The learned potential PET-OMat, first guess at the structure, which DFT may not use (14 atoms): 12 s on 4 vCPUs (AMD EPYC).", "The learned potential PET-OMat, screening and relaxations of candidate slabs, 3 runs (at most 128 atoms): from 1.7 min (1 face) to 10 min (13 faces) on 16 vCPUs, summing to 15 min.", "r²SCAN relaxation in a fixed cell, 8 runs (cell with vacuum): from 24 s (28 atoms, 9 k-points, 6 steps) to 2.2 min (84 atoms, 6 k-points, 9 steps) on 16 vCPUs, summing to 7.7 min.", "r²SCAN single point, 6 runs: from 12 s (28 atoms, 4 k-points, cell with vacuum) to 31 s (28 atoms, 12 k-points, cell with vacuum) on 4 vCPUs (AMD EPYC), summing to 1.9 min.", "r²SCAN single point, 16 runs: from 13 s (28 atoms, 36 k-points) to 5.0 min (84 atoms, 40 k-points, cell with vacuum) on 16 vCPUs, summing to 15 min.", "r²SCAN single point with band energies, 4 runs (cell with vacuum): from 40 s (42 atoms, 12 k-points, bands at 20 k-points) to 3.5 min (84 atoms, 12 k-points, bands at 17 k-points) on 16 vCPUs, summing to 7.2 min.", "r²SCAN single point with band energies, 2 runs (14 atoms, bands at 1 k-point): 9 s (24 k-points) and 10 s (36 k-points) on 4 vCPUs (AMD EPYC).", "HSE06 single point with band energies (14 atoms, 36 k-points, bands at 3 k-points): 24 s on 16 vCPUs (AMD EPYC).", "HSE06 single point, 4 runs (cell with vacuum): from 30 s (28 atoms, 4 k-points) to 4.3 min (56 atoms, 6 k-points) on 16 vCPUs, summing to 7.3 min.", "Together these used 14 vCPU-hours.", "These runs were for 4 cuts of its faces together."]}}